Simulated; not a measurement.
{"formula": "TiAu2", "space_group": "I4/mmm", "property": "relaxed structure and ground state", "method": {"name": "PBE+D3", "program": "dft", "in_general": "The crystal is relaxed with density functional theory in a plane-wave PAW code, using PBE+D3, with spin. That is PBE, a GGA functional, with the D3(BJ) correction for dispersion forces. DFT starts from a learned potential's guess (PET-MAD or PET-OMat) where that lies near the starting structure, and from the starting structure too where the guess goes far. A few collinear magnetic orders are tried wherever a moment survives, and the relaxation keeps the starting symmetry unless such an order lowers it. All this is at 0 K, for perfectly ordered crystals, without zero-point energy, spin–orbit coupling or a Hubbard U."}, "values": {"volume_Å3_per_atom": 16.53, "density_g_per_cm3": 14.8, "formation_energy_eV_per_atom": -0.466, "band_gap_eV": 0.0, "magnetic_order": "antiferromagnetic", "net_spin_moment_μB_per_formula_unit": 0.0, "largest_atomic_spin_moment_μB": 0.41}, "structure": {"cell": {"a": 3.414, "c": 8.508}, "sites": [["Ti", "2a", 0, 0, 0], ["Au", "4e", 0, 0, 0.3355]], "relaxed_in": "PBE+D3", "starting_structure": "a calculated one from the Materials Project", "before_relaxation": {"space_group": "I4/mmm", "cell": {"a": 3.437, "c": 8.579}, "sites": [["Ti", "2a", 0, 0, 0], ["Au", "4e", 0, 0, 0.3356]]}}, "notes_on_the_results": {"notes": ["Relaxed TiAu₂: space group I4/mmm, 3 atoms in the primitive cell, 16.53 Å³ per atom, 14.80 g/cm³", "Neighbours: Ti has 10 Au (8 at 2.79 and 2 at 2.85 Å) and 4 Ti at 3.41 Å. Au has 5 Ti (4 at 2.79 and 1 at 2.85 Å) and 5 Au (1 at 2.80 and 4 at 2.82 Å).", "Formation energy: −0.466 eV per atom, from ω-Ti (space group P6/mmm; PBE+D3 puts this form 15 meV per atom lower than hcp Ti) and fcc Au (space group Fm-3m).", "Magnetism: antiferromagnetic, with no net moment. Spins are parallel out to 4.83 Å, and opposed in all of the Ti–Ti pairs at 4.89 Å and in none at 6.83 Å. The spins form alternating (001) layers, 4.3 Å apart. The moments within atomic spheres, whose radii are about 0.4 of each atom's shortest bond and so grow with it, are Ti ±0.41 μB. DFT often gives a metal weak moments that the real one lacks, so these may not be real.", "This is the lowest state found from five collinear starts. On the structure relaxed from parallel spins, rougher runs with fewer k-points give the states these energies in meV per Ti, by the share of Ti–Ti pairs that are opposed: this order (none at 3.41 Å and all at 4.89 Å), −7.1; parallel (0.3 μB on Ti), 0; half at 3.41 Å and half at 4.89 Å (0.2 μB on Ti), +6.9; no moments, +10.6. With the full k-points, and relaxed only where that promised a gain, this state lies 7.9 meV per Ti below parallel spins. This order promised next to none, so its structure is the one to which the parallel start relaxed.", "Band gap (PBE+D3): none, so it is a metal. The density of states at the Fermi level, averaged over about 0.1 eV, is 0.46 per eV per atom."]}, "run_times": {"this_calculation": ["PBE+D3 single point, 7 runs: from 3 s (3 atoms, 200 k-points, spin-polarised) to 10 s (6 atoms, 2,250 k-points, spin-polarised) on 4 vCPUs (AMD EPYC), summing to 40 s.", "PBE+D3 relaxation (3 atoms, 864 k-points, spin-polarised, 6 steps): 6 s on 4 vCPUs (AMD EPYC).", "PBE+D3 relaxation, 2 runs (3 atoms, spin-polarised, 5 steps): 12 s (4,500 k-points) and 13 s (4,608 k-points) on 16 vCPUs.", "PBE+D3 single point with band energies (6 atoms, 2,250 k-points, bands at 211 k-points, spin-polarised): 16 s on 16 vCPUs (AMD EPYC).", "s-dftd3, D3 dispersion energies at several volumes (3 atoms): 62 s on 4 vCPUs (AMD EPYC).", "Together these used 18 vCPU-minutes."]}}